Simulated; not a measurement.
{"formula": "FePd6Cu5", "space_group": "Cmmm", "property": "magnetic ground state among collinear orders", "method": {"name": "r²SCAN", "program": "dft", "known_error": "On metals of V to Ni other than oxides and halides in our tests, it told rightly whether a magnet has a net moment or is an antiferromagnet in 82 of 96, made strong magnets' net moments 14% too large on average, and gave moments to 13 of 22 that have no magnetic order. Its competing phases and elements may have used any of our builds. Put on one zero, their energies agreed within 0.13 meV per atom in nine of ten, but about one magnetic run in fifty ended in another state."}, "notes": ["The moments are spins alone, and a site's is that within a sphere whose radius is about 0.4 of its atom's shortest bond.", "A label such as Pd1 counts that element's sites, in the structure's order.", "Moments that are too large can reverse the polarisation's sign, as they do in iron.", "In our tests r²SCAN made most magnetic metals' net moments too large, a few by over half. A weak moment can be several times too large, and even a large one may not be real."], "caution": "Some of these results are doubtful; see the notes after them.", "structure": {"cell": {"a": 4.223, "b": 12.65, "c": 5.983}, "sites": [["Fe", "2a", 0, 0, 0], ["Pd", "4l", 0, 0.5, 0.2482], ["Pd", "8n", 0, 0.1657, 0.2498], ["Cu", "2d", 0, 0, 0.5], ["Cu", "4i", 0, 0.3319, 0], ["Cu", "4j", 0, 0.3333, 0.5]], "relaxed_in": "r²SCAN", "starting_structure": "a calculated one from the Alexandria database"}, "values": {"magnetic_order": "ferromagnetic", "kind_of_order_is_decided_in_this_method": true, "net_moment_μB_per_formula_unit": 4.41, "magnetisation_T": 0.32, "site_moments_μB": {"Fe": 3.55, "Pd1": 0.16, "Pd2": 0.13, "Cu1": 0.04, "Cu2": 0.03}, "spin_polarisation_at_fermi_level_percent": -38, "list_of_orders": [{"order": "parallel spins", "energy_meV_per_magnetic_atom": 0}, {"order": "spins opposed in none of the Fe–Fe pairs at 4.22 Å, all at 5.98 Å and none at 6.67 Å", "energy_meV_per_magnetic_atom": 16.0}, {"order": "spins opposed in none of the Fe–Fe pairs at 4.22 Å, none at 5.98 Å and all at 6.67 Å", "energy_meV_per_magnetic_atom": 16.1}, {"order": "spins opposed in none of the Fe–Fe pairs at 4.22 Å, all at 5.98 Å and all at 6.67 Å", "energy_meV_per_magnetic_atom": 18.2}, {"order": "spins opposed in all of the Fe–Fe pairs at 4.22 Å, none at 5.98 Å and half at 6.67 Å", "energy_meV_per_magnetic_atom": 32}]}, "ground_state": {"method": "r²SCAN", "program": "dft", "energy_above_hull_meV_per_atom": 0}, "notes_on_the_results": {"notes": ["By their coarse meshes of k-points, the list's energies can be several meV off.", "The polarisation is averaged over about 0.1 eV, and is negative since it favours the minority spin.", "This is the lowest state found from eight collinear starts. The list's distances and energies, per Fe, are from rougher runs with fewer k-points, on the structure relaxed from parallel spins. With the two compared states relaxed and with the full k-points, the best other state lies 13.9 meV per Fe higher. The list leaves out further states, from +19.1 up."]}}